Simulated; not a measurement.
{"formula": "RbLiTlBi", "space_group": "R3m", "property": "effective masses", "method": {"name": "r²SCAN+rVV10 without spin–orbit coupling or phonons, as the bare bands' conductivity masses, averaged over each edge's carriers at 300 K", "program": "The DFT code and BoltzTraP2 26.3.1", "known_error": "In our tests on two lead chalcogenides, of whose gaps spin–orbit coupling takes much, masses without it were about four times the measured ones or more."}, "notes": ["A carrier's mass is the harmonic mean over directions.", "The distance to the next band is the least at one k-point, among the states within 0.1 eV of the edge.", "Coordinates of k are in the reciprocal axes of the conventional cell.", "The remaining notes are on the crystal's structure and ground state.", "Without spin–orbit coupling, the gap in r²SCAN+rVV10 of a compound of Pb, Bi or Po can be far wider than the real one, as it is in PbTe and Bi₂Te₃.", "With spin–orbit coupling a gap in r²SCAN+rVV10 is usually too narrow, so it needn't be nearer the real one than the gap without."], "caution": "Some of these results are doubtful; see the notes after them.", "values": {"electron_mass_mₑ": 0.27, "electron_masses_by_direction_mₑ": {"in the ab plane": 0.25, "along c": 0.35}, "electron_density_of_states_mass_mₑ": 0.91, "effective_density_of_conduction_states_at_300_K_per_cm3": 2.2e+19, "conduction_bottom_at": "near k = (0, 0.3, 0.41)", "distance_to_the_next_conduction_band_eV": 1.54, "hole_mass_mₑ": 0.43, "hole_masses_by_direction_mₑ": {"in the ab plane": 0.59, "along c": 0.28}, "hole_density_of_states_mass_mₑ": 1.4, "effective_density_of_valence_states_at_300_K_per_cm3": 4e+19, "valence_top_at": "near k = (0.08, 0.08, 1.5)", "distance_to_the_next_valence_band_eV": 0.54}, "structure": {"cell": {"a": 4.859, "c": 20.255}, "sites": [["Rb", "3a", 0, 0, 0], ["Li", "3a", 0, 0, 0.1968], ["Tl", "3a", 0, 0, 0.7859], ["Bi", "3a", 0, 0, 0.5369]], "relaxed_in": "r²SCAN+rVV10", "starting_structure": "a calculated one from the Alexandria database"}, "ground_state": {"method": "r²SCAN+rVV10", "program": "dft", "energy_above_hull_meV_per_atom": 27, "magnetic_order": "none"}, "notes_on_the_results": {"notes": ["Spin–orbit coupling, which is left out, takes much of HSE06's gap, so the real masses may be far from these, and even several times lighter.", "With spin–orbit coupling HSE06 leaves little or no gap, so the real crystal may be a semimetal without these band edges.", "The remaining notes are on the crystal's structure and ground state.", "Spin–orbit coupling takes the ground state's density of states at the Fermi level from 0.00 to 0.03 per eV per atom."]}, "run_times": {"this_property": ["r²SCAN+rVV10 single point with band energies, 5 runs (4 atoms, 196 k-points): from 6 s (bands at 48 k-points) to 33 s (bands at 246 k-points) on 4 vCPUs (Intel Xeon), summing to 79 s.", "r²SCAN+rVV10 single point with band energies, 2 runs (4 atoms, 196 k-points, bands at 320 k-points): 9 to 11 s each on 16 vCPUs (Intel Xeon).", "BoltzTraP2, band interpolation and Boltzmann transport (4 atoms, 3 bands, 745 irreducible k-points): 25 s on 4 vCPUs (Intel Xeon).", "Together these used 12 vCPU-minutes."]}}